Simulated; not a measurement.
{"material": "amorphous GeO₂", "defect": "interstitial N", "method": "These results are calculated by density functional theory, in the hybrid HSE06 unless a key names another functional. The film is modelled by 6 periodic cells, with no surface, which were chosen from 11 for a low energy and a wide gap. First the learned potential PET-MAD-S 1.6 quenched them from the melt at about 60 K/ps, with springs to keep hot anions from pairing. r²SCAN then aged each by keeping whichever of over 100 local disturbances lowered it, and r²SCAN+rVV10 relaxed it to zero stress. Plain r²SCAN then relaxed its atoms once more. Each site is a random hollow of a cell. The film only relaxes about the defect, and isn't melted or annealed with it, so an impurity that was there during growth may be bonded otherwise. The search can move the defect by a bond or more, and to another place at each charge. Our plane-wave PAW DFT code relaxed each charge at fixed volume and spin, first in r²SCAN (500 eV) from distorted starts and from the neighbouring charges' structures, and then in HSE06 (450 eV) from the best of those, at the k-point (¼, ¼, ¼), with Γ too for the band edges. Spin–orbit coupling and zero-point motion are left out. Charged cells have Kumagai and Oba's correction, and vertical levels that of Gake et al., both in our own code, with the film's dielectric constants from perturbation theory in r²SCAN, at Γ in one to three of its cells.", "known_error": "In our tests, mostly on vacancies, H and main-group guests in oxides and nitrides, a site's thermodynamic level in HSE06 moved by 0.05 eV in VASP at the same structures (root mean square), by 0.2 in a cell four times as large, and by 0.2 with 60% more starts, which moved a mean of six sites by 0.1. Most hardly moved, and a few by 1 eV or more. Those starts moved HSE06's vertical levels by 0.4 eV, and formation energies in both HSE06 and r²SCAN by 0.2, apart from two sites in Si₃N₄. Where we compared them, HSE06's gaps of such cells lay from about 1.5 eV under measured ones (SiO₂ and AlN) to about 1 over (Nb₂O₅), so whether a level near an edge is in a real film's gap isn't settled.", "check_against_measurements": "In HSE06, eleven vertical levels in amorphous oxides were 0.9 eV from measured absorption, photoemission and detrapping energies (root mean square), which misses our bar of 0.6, though an absorption also has the attraction that these leave out. The error in a change was 1.2 eV, against 2.1 for predicting none. HSE06's thermodynamic levels in two silicate glasses failed against redox potentials in melts: under 80% of pairs were in order, and changes were worse than predicting none. A melt compensates each charge and these cells don't, and the errors follow the defect's charge, by about 1 eV for each unit.", "definitions": "A level is the Fermi level at which two relaxed charges are equal in energy, whatever barrier lies between them. A vertical level keeps the atoms of its first charge, and has no attraction between electron and hole. Each method's edges are its own highest filled and lowest empty levels of the same cell with nothing added. They can be tail states, and they and the film's own traps can lie on the miscoordinated atoms that a fast quench leaves. U is the level at which a charge gains an electron less that at which it loses one. It is given only at sites where every carrier is on or beside the defect, so its mean needn't be the difference of the mean levels. A carrier counts as spread if under about half of it lies in a sphere of 15 atoms' volume. So small a cell can't hold a shallow, hydrogen-like state. A state with no unpaired electron is spin-restricted. Each method has its own state of each charge, which is the lowest that it found, except that one with a spread carrier has to be 0.7 eV lower to count, and one with a carrier trapped elsewhere 0.5 eV. Charges that weren't tried can be lower, as the film itself can trap further carriers. A bond is any contact within 0.45 Å of the covalent radii's sum that no third atom bridges at over 80°. Formation energies have the Fermi level at the method's own valence edge, and exchange atoms with N₂ molecules. They leave out what the glass itself gained, where undoing the defect shows a gain. An atom's spin or share is that in its Voronoi cell.", "charges_tried": ["+1", "0", "−1", "−2"], "charges_left_out_as_too_large_for_the_cell": ["−3"], "site": "3 of 6", "place_angstrom": [10.94, 8.62, 10.83], "the_host_cells_atoms_by_number_of_bonds_in_r2scan": {"Ge": {"4": 36}, "O": {"2": 72}}, "structure_before_relaxing_made_from_the_r2scan_host": {"lattice_angstrom": [[11.871, 0.337, -0.143], [0.337, 11.503, -0.163], [-0.143, -0.163, 11.832]], "positions_angstrom": {"Ge1": [6.49, 5.72, 2.57], "Ge2": [10.63, 5.95, 10.09], "Ge3": [8.64, 4.11, 6.23], "Ge4": [8.66, 0.97, 2.35], "Ge5": [1.53, 6.76, 9.7], "Ge6": [4.38, 7.47, 6.93], "Ge7": [0.75, 2.35, 8.6], "Ge8": [7.07, 1.89, 9.2], "Ge9": [2.0, 2.02, 1.75], "Ge10": [11.28, 3.76, 1.53], "Ge11": [10.43, 9.79, 6.23], "Ge12": [10.94, 9.11, 3.03], "Ge13": [4.74, 0.14, 9.96], "Ge14": [5.95, 2.52, 6.36], "Ge15": [2.96, 2.74, 10.77], "Ge16": [10.2, 1.43, 7.1], "Ge17": [7.87, 9.61, 2.32], "Ge18": [10.35, 2.69, 4.35], "Ge19": [2.46, -0.08, 8.07], "Ge20": [8.98, 5.79, 0.71], "Ge21": [9.36, 3.16, 10.89], "Ge22": [9.09, 7.11, 7.65], "Ge23": [11.99, 11.28, 1.02], "Ge24": [6.32, 7.17, 9.45], "Ge25": [1.17, 9.81, 10.39], "Ge26": [5.7, 9.36, 11.66], "Ge27": [5.48, 4.32, 10.56], "Ge28": [6.53, 2.87, 1.51], "Ge29": [1.08, 4.96, 7.02], "Ge30": [4.41, 2.28, 3.77], "Ge31": [5.75, 7.99, 4.33], "Ge32": [1.73, 9.08, 6.42], "Ge33": [0.99, 6.77, 4.46], "Ge34": [3.48, 6.62, 2.73], "Ge35": [3.84, 4.47, 5.81], "Ge36": [3.2, 8.12, 0.17], "O37": [11.49, 7.48, 3.33], "O38": [11.06, 1.67, 5.58], "O39": [2.1, 1.61, 7.77], "O40": [6.76, 9.13, 3.55], "O41": [5.52, 8.43, 6.01], "O42": [2.46, 7.19, 1.43], "O43": [9.08, 2.77, 7.31], "O44": [4.82, 8.44, 0.72], "O45": [2.28, 10.72, 6.39], "O46": [10.09, 0.27, 1.73], "O47": [4.38, 3.99, 4.21], "O48": [9.88, 4.24, 5.01], "O49": [7.93, 7.46, 8.9], "O50": [0.08, 3.75, 7.76], "O51": [7.67, 6.58, 1.54], "O52": [3.05, 7.05, 10.5], "O53": [8.33, 4.36, -0.11], "O54": [6.54, 6.42, 4.16], "O55": [0.44, 5.8, 10.69], "O56": [4.79, 3.66, 7.03], "O57": [0.74, 8.33, 9.57], "O58": [7.11, 3.57, 5.57], "O59": [8.68, 1.9, 9.9], "O60": [10.59, 2.71, 0.29], "O61": [4.82, 10.84, 11.33], "O62": [4.43, 10.92, 8.32], "O63": [7.86, 1.84, 1.06], "O64": [2.23, 5.81, 3.68], "O65": [4.19, 7.98, 3.56], "O66": [1.06, 0.57, 1.58], "O67": [0.29, 6.03, 5.89], "O68": [5.19, 6.67, 8.23], "O69": [9.32, 8.48, 6.59], "O70": [6.66, 1.46, 7.54], "O71": [6.44, 0.49, 10.02], "O72": [2.78, 1.84, 3.31], "O73": [0.3, 9.51, 2.17], "O74": [10.33, 5.21, 1.71], "O75": [7.35, 9.62, 0.65], "O76": [1.84, 11.0, 9.33], "O77": [2.95, 8.32, 7.47], "O78": [11.46, 2.91, 3.05], "O79": [10.56, 6.72, 8.52], "O80": [6.13, 5.95, 10.69], "O81": [3.72, 4.3, 10.41], "O82": [9.85, 11.31, 6.92], "O83": [3.98, 1.7, 9.82], "O84": [1.92, 5.91, 8.23], "O85": [11.67, 10.81, 11.13], "O86": [1.7, 8.34, 4.85], "O87": [10.59, 10.02, 4.5], "O88": [3.21, 2.17, 0.51], "O89": [3.9, 6.21, 5.83], "O90": [6.46, 3.53, 9.34], "O91": [1.13, 3.53, 1.41], "O92": [9.57, 6.65, 11.31], "O93": [7.99, 11.25, 2.85], "O94": [11.98, 9.39, 6.93], "O95": [5.69, 3.48, 0.15], "O96": [11.3, 1.53, 8.46], "O97": [8.88, 1.99, 3.73], "O98": [5.07, 1.51, 5.2], "O99": [4.82, 5.72, 2.0], "O100": [5.89, 8.75, 10.04], "O101": [9.41, 8.8, 2.23], "O102": [2.19, 4.01, 6.08], "O103": [1.3, 2.78, 10.2], "O104": [5.44, 1.89, 2.43], "O105": [2.25, 9.48, 11.74], "O106": [10.28, 4.25, 9.87], "O107": [7.13, 4.12, 2.59], "O108": [8.41, 5.7, 6.88], "N109": [10.94, 8.62, 10.83]}}, "gap_in_hse06_ev": 5.15, "gap_in_r2scan_ev": 3.84, "levels": [{"charges": "+1/0", "above_valence_edge_in_hse06_ev": 2.51, "below_conduction_edge_in_hse06_ev": 2.64, "above_valence_edge_in_r2scan_ev": 1.6}, {"charges": "0/−1", "above_valence_edge_in_hse06_ev": 3.54, "below_conduction_edge_in_hse06_ev": 1.61, "above_valence_edge_in_r2scan_ev": 2.67}, {"charges": "−1/−2", "above_valence_edge_in_hse06_ev": 5.34, "below_conduction_edge_in_hse06_ev": -0.19, "above_valence_edge_in_r2scan_ev": 4.08, "notes_on_hse06": ["Here it lies above the conduction edge, so charge −2 is at best metastable."]}], "vertical_levels": [{"from_charge": "+1", "to_charge": "0", "above_valence_edge_in_hse06_ev": 4.51, "below_conduction_edge_in_hse06_ev": 0.64}, {"from_charge": "0", "to_charge": "+1", "above_valence_edge_in_hse06_ev": 0.31, "below_conduction_edge_in_hse06_ev": 4.84}, {"from_charge": "0", "to_charge": "−1", "above_valence_edge_in_hse06_ev": 5.55, "below_conduction_edge_in_hse06_ev": -0.4, "notes_on_hse06": ["Here it lies within the conduction band."]}, {"from_charge": "−1", "to_charge": "0", "above_valence_edge_in_hse06_ev": 1.77, "below_conduction_edge_in_hse06_ev": 3.38}, {"from_charge": "−2", "to_charge": "−1", "above_valence_edge_in_hse06_ev": 2.17, "below_conduction_edge_in_hse06_ev": 2.98}], "u_by_charge_in_hse06_ev": {"0": 1.03, "−1": 1.8}, "states_in_hse06": [{"charge": "+1", "unpaired_electrons": 2, "carriers": "on or beside the defect", "lowest_of_the_charges_tried_at_fermi_levels": "below 2.51 eV", "formation_energy_in_hse06_ev": 1.22, "formation_energy_in_r2scan_ev": 1.93, "correction_included_in_hse06_ev": 0.35, "bonds_of_the_added_N": "O at 1.22, Ge at 1.95 Å", "new_bonds_between_anions": ["O82–N109 at 1.22 Å"], "atoms_with_most_spin": [{"atom": "N109", "spin": 1.24}, {"atom": "O82", "spin": 0.56, "from_the_added_atom_angstrom": 1.2, "bonds": "N at 1.22, Ge at 2.00 Å"}], "other_minima": [{"uncorrected_energy_over_this_in_hse06_ev": 0.11, "unpaired_electrons": 0}, {"uncorrected_energy_over_this_in_hse06_ev": 0.6, "unpaired_electrons": 0}, {"uncorrected_energy_over_this_in_hse06_ev": 1.18, "unpaired_electrons": 2}], "unpaired_electrons_tried_in_either_method": [0, 2], "starts": {"HSE06": 4, "r²SCAN": 26}, "largest_force_ev_per_angstrom": 0.045, "relaxed_positions_of_atoms_that_moved_over_0.15_angstrom": {"Ge3": [8.35, 4.35, 6.11], "Ge7": [0.87, 2.42, 8.69], "Ge11": [10.58, 9.4, 6.09], "Ge16": [10.27, 2.22, 7.25], "Ge18": [10.18, 2.91, 4.31], "Ge22": [8.9, 7.09, 7.62], "Ge32": [1.84, 8.98, 6.35], "O38": [10.93, 2.07, 5.66], "O40": [6.95, 9.02, 3.63], "O41": [5.65, 8.33, 6.03], "O43": [8.99, 3.35, 7.43], "O46": [10.19, 0.32, 1.94], "O48": [9.6, 4.45, 4.9], "O49": [7.87, 7.64, 8.88], "O55": [0.33, 5.89, 10.61], "O58": [7.0, 3.48, 5.48], "O67": [0.29, 5.96, 5.75], "O69": [9.3, 8.31, 6.43], "O74": [10.38, 5.28, 1.54], "O78": [11.35, 3.08, 3.09], "O79": [10.37, 6.55, 8.39], "O82": [9.58, 12.01, 7.0], "O84": [1.8, 6.01, 8.17], "O92": [9.44, 6.64, 11.17], "O94": [12.08, 9.02, 6.82], "O96": [11.28, 1.76, 8.55], "O103": [1.41, 2.91, 10.25], "O108": [7.98, 5.89, 6.77], "N109": [10.12, 10.94, 7.19]}}, {"charge": "0", "unpaired_electrons": 1, "carriers": "on or beside the defect", "lowest_of_the_charges_tried_at_fermi_levels": "above 2.51 eV and below 3.54 eV", "formation_energy_in_hse06_ev": 3.73, "formation_energy_in_r2scan_ev": 3.53, "bonds_of_the_added_N": "O at 1.27, Ge at 1.86, Ge at 1.88 Å", "new_bonds_between_anions": ["O79–N109 at 1.27 Å"], "atoms_with_most_spin": [{"atom": "N109", "spin": 0.48}, {"atom": "O79", "spin": 0.46, "from_the_added_atom_angstrom": 1.3, "bonds": "N at 1.27, Ge at 2.27 Å"}], "unpaired_electrons_tried_in_either_method": [1, 3], "starts": {"HSE06": 2, "r²SCAN": 30}, "largest_force_ev_per_angstrom": 0.047, "relaxed_positions_of_atoms_that_moved_over_0.15_angstrom": {"Ge2": [10.65, 5.98, 10.27], "Ge5": [1.49, 6.77, 9.54], "Ge22": [8.93, 7.17, 7.57], "O67": [0.39, 5.93, 5.8], "O79": [11.56, 7.0, 8.02], "O84": [2.11, 5.79, 8.21], "O92": [9.61, 6.67, 11.48], "O94": [11.95, 9.55, 6.88], "O108": [8.4, 5.76, 6.72], "N109": [10.44, 6.8, 8.59]}}, {"charge": "−1", "unpaired_electrons": 0, "carriers": "on or beside the defect", "lowest_of_the_charges_tried_at_fermi_levels": "above 3.54 eV", "formation_energy_in_hse06_ev": 7.27, "formation_energy_in_r2scan_ev": 6.2, "correction_included_in_hse06_ev": 0.2, "bonds_of_the_added_N": "O at 1.39, Ge at 1.79, Ge at 1.81 Å", "new_bonds_between_anions": ["O79–N109 at 1.39 Å"], "unpaired_electrons_tried_in_either_method": [0, 2], "starts": {"HSE06": 2, "r²SCAN": 29}, "largest_force_ev_per_angstrom": 0.023, "relaxed_positions_of_atoms_that_moved_over_0.15_angstrom": {"Ge2": [10.71, 5.94, 10.23], "Ge5": [1.46, 6.76, 9.5], "Ge29": [1.02, 5.08, 7.12], "O46": [9.95, 0.12, 1.51], "O52": [2.99, 7.12, 10.37], "O60": [10.49, 2.66, 0.5], "O66": [0.92, 0.6, 1.71], "O67": [0.31, 5.97, 5.75], "O78": [11.61, 3.05, 3.16], "O79": [11.83, 6.75, 8.04], "O84": [2.23, 5.77, 8.22], "O94": [11.99, 9.54, 6.88], "O97": [9.03, 2.07, 3.54], "O100": [6.05, 8.75, 10.06], "O106": [10.43, 4.21, 10.16], "N109": [10.56, 6.66, 8.58]}}, {"charge": "−2", "unpaired_electrons": 1, "carriers": "on or beside the defect", "formation_energy_in_hse06_ev": 12.61, "formation_energy_in_r2scan_ev": 10.29, "correction_included_in_hse06_ev": 0.91, "bonds_of_the_added_N": "Ge at 1.79, Ge at 1.93 Å", "atoms_with_most_spin": [{"atom": "N109", "spin": 0.89}], "unpaired_electrons_tried_in_either_method": [1], "starts": {"HSE06": 1, "r²SCAN": 22}, "largest_force_ev_per_angstrom": 0.035, "relaxed_positions_of_atoms_that_moved_over_0.15_angstrom": {"Ge3": [8.52, 4.1, 6.52], "Ge8": [7.29, 1.59, 9.05], "Ge10": [11.15, 3.75, 1.83], "Ge11": [10.61, 9.61, 6.34], "Ge14": [5.74, 2.44, 6.54], "Ge16": [9.94, 1.38, 7.51], "Ge18": [10.1, 2.69, 4.58], "Ge21": [9.36, 3.05, 11.07], "Ge27": [5.71, 4.15, 10.42], "O37": [11.62, 7.54, 3.24], "O38": [10.58, 1.6, 5.83], "O40": [7.0, 8.99, 3.6], "O43": [9.3, 3.17, 7.73], "O45": [2.14, 10.69, 6.48], "O46": [10.13, 0.25, 1.95], "O48": [9.6, 4.25, 5.14], "O56": [4.77, 3.83, 6.99], "O58": [7.15, 3.22, 5.88], "O59": [8.72, 1.75, 10.21], "O60": [10.47, 2.67, 0.63], "O65": [4.33, 8.04, 3.47], "O67": [0.31, 5.93, 5.71], "O69": [9.4, 8.33, 6.57], "O70": [5.83, 1.41, 7.88], "O73": [0.4, 9.62, 2.25], "O74": [10.24, 5.23, 1.88], "O77": [3.11, 8.36, 7.44], "O78": [11.33, 2.95, 3.38], "O79": [10.46, 6.51, 8.55], "O80": [6.27, 5.81, 10.59], "O81": [3.95, 4.21, 10.19], "O82": [8.6, 12.36, 7.61], "O83": [3.76, 1.5, 9.9], "O84": [1.83, 6.05, 8.14], "O86": [1.92, 8.3, 4.79], "O88": [3.16, 2.51, 0.58], "O90": [6.77, 3.35, 9.32], "O91": [0.97, 3.6, 1.64], "O94": [12.14, 8.83, 6.73], "O96": [11.23, 1.7, 8.71], "O97": [8.74, 2.08, 3.68], "O98": [4.89, 1.55, 5.25], "O101": [9.54, 8.88, 2.17], "O103": [1.39, 2.97, 10.16], "O106": [10.46, 4.14, 10.23], "O108": [8.15, 5.76, 6.94], "N109": [10.6, 10.98, 7.48]}}]}